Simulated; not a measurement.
{"formula": "Ba4Sr4Ca5", "space_group": "I4/m", "property": "electric field gradients and quadrupole couplings", "method": {"name": "r²SCAN", "program": "dft", "known_error": "In our tests on 74 crystals, none a known magnet or with a U, 83 quadrupole couplings lay typically 10% from the measured ones, but small ones can be far off, and in four salts with nearly degenerate d orbitals Fe's Mössbauer splittings were mostly 1.6 to 3 times too large."}, "notes": ["The gradients are for atoms at rest. Vzz is the tensor's principal value of largest size. A coupling is the size of eQVzz/h, for the isotope's tabulated quadrupole moment Q (Stone, IAEA, INDC(NDS)-0833, 2021). A site's number counts its element's sites in the structure's order."], "caution": "Some of these results are doubtful; see the notes after them.", "values": {"sites": {"Ba": {"Vzz_1e21_V_per_m2": -2.36, "asymmetry": 0.19, "Vzz_axis": "at right angles to c", "isotope": "137Ba", "quadrupole_coupling_size_MHz": 13.4, "highest_NQR_line_MHz": 6.76}, "Sr": {"Vzz_1e21_V_per_m2": 1.62, "asymmetry": 0.09, "isotope": "87Sr", "quadrupole_coupling_size_MHz": 12.0, "highest_NQR_line_MHz": 1.99}, "Ca1": {"Vzz_1e21_V_per_m2": -0.39, "asymmetry": 0.03, "isotope": "43Ca", "quadrupole_coupling_size_MHz": 0.382, "highest_NQR_line_MHz": 0.082}, "Ca2": {"Vzz_1e21_V_per_m2": -0.46, "asymmetry": 0.82, "isotope": "43Ca", "quadrupole_coupling_size_MHz": 0.458, "highest_NQR_line_MHz": 0.091}}}, "structure": {"cell": {"a": 17.603, "c": 4.545}, "sites": [["Ba", "8h", 0.1479, 0.2329, 0], ["Sr", "8h", 0.0568, 0.633, 0], ["Ca", "2a", 0, 0, 0], ["Ca", "8h", 0.3268, 0.4587, 0]], "relaxed_in": "r²SCAN", "starting_structure": "a calculated one from the Alexandria database"}, "ground_state": {"method": "r²SCAN", "program": "dft", "energy_above_hull_meV_per_atom": 17, "magnetic_order": "ferromagnetic"}, "notes_on_the_results": {"notes": ["At Sr, Ca1 and Ca2, a coarser mesh of k-points may change the gradient by up to a quarter, or by 0.04 × 10²¹ V/m² where it is small.", "The gradients are those of the magnetic state, whose order, uneven filling of the orbitals or slight distortion can give a site a gradient or an asymmetry that the structure's symmetry forbids. Where it makes a site's atoms differ, the largest is given. Vzz runs from −2.36 to −2.28 at Ba. An NQR line leaves out the hyperfine field of that order, which would split it.", "Where the asymmetry is near 1, Vzz's sign and axis say little.", "The remaining notes are on the crystal's structure and ground state.", "The crystal's relaxation moved far from the starting structure.", "DFT often gives a metal weak moments that the real one lacks, so this one's may not be real."]}, "run_times": {"this_property": ["r²SCAN single point with electric field gradients (13 atoms, 320 k-points, spin-polarised): 21 min on 32 vCPUs (AMD EPYC).", "r²SCAN single point with electric field gradients (13 atoms, 135 k-points, spin-polarised): 20 min on 16 vCPUs (AMD EPYC).", "Together these used 16 vCPU-hours."]}}